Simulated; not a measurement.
{"formula": "VN", "space_group": "Fm-3m", "property": "barrier to an atom's migration", "of": {"atom": "N", "mechanism": "vacancy", "path": "the easiest"}, "method": {"name": "a search for hops in the learned potential PET-OMat, which gave no path to be calculated in r²SCAN", "program": "UPET 0.3.1 and ASE 3.30", "known_error": "Nonmetals' vacancies in metals weren't tested against measurements, but plain r²SCAN missed 15 measured barriers of other vacancies by 0.12 eV on average; none of those tests was on a magnet."}, "notes": ["Within one search, any second potential only recalculates the energies, with no atom moved, and its figures aren't given here.", "The remaining notes are on the crystal's structure and ground state.", "A real form can lie above another if it is made at high pressure or temperature. DFT can also misrank two forms, as r²SCAN puts rutile above anatase, and hcp Co above bcc.", "r²SCAN can give a metal moments that are too large, or that the real one lacks, and can choose the wrong order."], "caution": "Some of these results are doubtful; see the notes after them.", "structure": {"cell": {"a": 4.148}, "sites": [["V", "4a", 0, 0, 0], ["N", "4b", 0.5, 0.5, 0.5]], "relaxed_in": "r²SCAN", "starting_structure": "a measured one from the Crystallography Open Database"}, "values": {"barrier_eV": null}, "ground_state": {"method": "r²SCAN", "program": "dft", "energy_above_hull_meV_per_atom": 132, "magnetic_order": "antiferromagnetic"}, "notes_on_the_results": {"notes": ["No barrier is given, since the perfect crystal is unstable in the learned potential PET-OMat: relaxed from small random shifts, its atoms end up to 0.2 Å from their sites, and its energy falls by 19 meV per atom, which is too far for the search to follow hops between those sites. That rests on structures that the potential relaxed and DFT didn't.", "The remaining notes are on the crystal's structure and ground state.", "The crystal lies 132 meV per atom above another structure of this formula, one from the Materials Project in space group P-6m2.", "In its magnetic order, a distortion strains the crystal by up to 2.0%, which is averaged out in the structure that is given."]}, "run_times": {"this_property": ["The learned potential PET-OMat, relaxations and nudged elastic bands for a vacancy's hops, unfinished (63 atoms): 15 s on 16 vCPUs (AMD EPYC)."]}}